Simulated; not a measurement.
{"formula": "Li2CaGeO4", "space_group": "I-42m", "property": "point defect", "of": {"defect": "Sb on Ge's site"}, "method": {"name": "HSE06 supercell at one k-point, with the atoms held where r²SCAN left them after a search in PBEsol, and corrected for its size", "program": "VASP 6.6.1, with our DFT code for the band gap and the permittivities, and pydefect 0.10.1 for the correction"}, "notes": ["Charges from +1 to −1 were calculated, in a supercell of 64 atoms whose images lie 9.8 Å apart. There, at one mean-value k-point, away from Γ, VASP relaxed eleven defect structures with PBEsol, and then, with r²SCAN, the best at each charge that the defect held. A relaxation stops, often at its first step in the second functional, once it is predicted to gain under 4 meV more in the first or 8 meV in the second, and that gain is counted. One that runs out of steps may have up to 50 meV left. The size correction (after Kumagai and Oba) uses a static permittivity of 8.2 to 12.1 by axis.", "Only the nearest neighbours are listed, so longer bonds may be left out.", "The remaining notes are on the crystal's structure and ground state.", "The gap in r²SCAN is typically 20 to 30% too narrow, by our tests."], "caution": "Some of these results are doubtful; see the notes after them.", "values": {"host_band_gap_eV": 6.17, "stable_charges": [1, -1], "transition_levels": [{"charges": "+1/-1", "above_valence_band_eV": 4.23, "below_conduction_band_eV": 1.94}]}, "structure": {"cell": {"a": 5.124, "c": 6.583}, "sites": [["Li", "4d", 0, 0.5, 0.25], ["Ca", "2a", 0, 0, 0], ["Ge", "2b", 0, 0, 0.5], ["O", "8i", 0.2019, 0.2019, 0.3508]], "relaxed_in": "r²SCAN", "starting_structure": "a measured one from the Crystallography Open Database"}, "ground_state": {"method": "r²SCAN", "program": "our DFT code", "energy_above_hull_meV_per_atom": 0, "magnetic_order": "none"}, "notes_on_the_results": {"notes": ["VASP then ran HSE06 on three of the defect's structures and on the perfect cell, with the atoms held. Those are the states that were stable in r²SCAN or might become so, and the hybrid hasn't tested any other charge. The valence-band top is the perfect cell's highest level, moved by r²SCAN's step from its k-point to the true top, and the gap of 6.2 eV is HSE06's by our DFT code.", "As the Fermi level rises through the gap, the defect's charge goes from +1 to −1. (+1/−1) lies 4.23 eV above the valence-band top and 1.94 eV below the conduction-band bottom. It takes more than one electron at once (negative U), and there the charge 0 lies 0.26 eV higher.", "Counting from the valence-band top, the study from r²SCAN's energies, in the same gap, has (+1/−1) at 4.17 eV.", "At a charge of +1, it has 4 O at 1.88 Å, where Ge had 4 O at 1.76 Å. At a charge of −1, it has 3 O at 1.97 Å, where Ge had 4 O at 1.76 Å (of which 1 O is now 2.64 Å away), and one O atom has moved 1.0 Å away from the defect's site.", "HSE06 often makes so wide a gap too narrow, by a few tenths of an eV or, in the widest, by over 2 eV, so levels may lie further from one edge or both than is given, and one just inside the true gap may be missed."], "on_the_method": {"known_error": "Twenty donors' levels were 0.13 eV from measured ones on average, but the eight deeper than 0.1 eV were 0.3 off and the worst 1.2."}}, "run_times": {"this_property": ["Our DFT code, r²SCAN single point (8 atoms, 5×5×5 k-mesh): 5 s on 4 vCPUs (AMD EPYC).", "Our DFT code, HSE06 single point with band energies (8 atoms, 75 k-points, bands at 3 k-points): 18 s on 16 vCPUs (AMD EPYC).", "Our DFT code, r²SCAN single point with band energies (8 atoms, 6×6×6 k-mesh, bands at 4 k-points): 7 s on 4 vCPUs (AMD EPYC).", "Our DFT code, r²SCAN DFPT Γ-point phonons, permittivity and Born charges with their ground state (8 atoms, 5×5×5 k-mesh, further k-points of its own for the field's response): 22 s on 4 vCPUs (AMD EPYC).", "pydefect, finite-size charge corrections, 12 runs: 2 to 3 s each on 4 vCPUs, summing to 25 s.", "Its runs, timed or not, include those on the perfect crystal, and the semilocal search for the defect's structures."]}}